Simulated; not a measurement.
{"title": "Co-reactant's ligand exchange, on α-cristobalite SiO₂(101) with 4.9 single silanols per nm²: first Zr(NMe₂)₄ binds at O–H and loses NMe₂ as HNMe₂; and in this step N₂H₄ replaces the grafted group's NMe₂ with NHNH₂, releasing HNMe₂", "sort": "co-reactant's ligand exchange", "process": "Steps of this sort occur in a co-reactant's half-cycle of atomic layer deposition. These molecules and this surface are one of many combinations that were calculated for comparison, and need not be a working process.", "equation": "O–Zr(NMe₂)₃* + N₂H₄ → O–Zr(NMe₂)₂(NHNH₂)* + HNMe₂", "notation": "A star marks what is bound to the surface. The atoms before a grafted atom count the surface's hydrogens that its ligands have taken, and it may be bonded to more. NMe₂ is dimethylamido.", "surface": "α-cristobalite SiO₂(101) with 4.9 single silanols per nm², carrying the product of O–H* + Zr(NMe₂)₄ → O–Zr(NMe₂)₃* + HNMe₂. Its Zr atom is bonded to one O and one OH of the face's own", "molecules": ["Zr(NMe₂)₄, tetrakis(dimethylamido)zirconium (TDMAZ)", "N₂H₄, hydrazine", "HNMe₂, dimethylamine"], "series": [{"series": "on several surfaces: first Zr(NMe₂)₄ binds at X–H and loses NMe₂ as HNMe₂; and in this step N₂H₄ replaces the grafted group's NMe₂ with NHNH₂, releasing HNMe₂", "what_changes": "the surface", "here": "α-cristobalite SiO₂(101) with 4.9 single silanols per nm²"}, {"series": "on α-cristobalite SiO₂(101) with 4.9 single silanols per nm²: first M(NMe₂)₄ binds at O–H and loses NMe₂ as HNMe₂; and in this step N₂H₄ replaces the grafted group's NMe₂ with NHNH₂, releasing HNMe₂", "what_changes": "the central atom M", "here": "Zr"}, {"series": "on α-cristobalite SiO₂(101) with 4.9 single silanols per nm²: first ZrL₄ binds at O–H and loses L as HL; and in this step N₂H₄ replaces the grafted group's L with NHNH₂, releasing HL", "what_changes": "the ligand L", "here": "NMe₂"}, {"series": "on α-cristobalite SiO₂(101) with 4.9 single silanols per nm²: first a precursor of Zr binds at O–H and loses NMe₂ as HNMe₂; and in this step N₂H₄ replaces the grafted group's NMe₂ with NHNH₂, releasing HNMe₂", "what_changes": "the rest of the precursor", "here": "Zr(NMe₂)₄"}, {"series": "on α-cristobalite SiO₂(101) with 4.9 single silanols per nm²: first Zr(NMe₂)₄ binds at O–H and loses NMe₂ as HNMe₂; and in this step HY replaces the grafted group's NMe₂ with Y, releasing HNMe₂", "what_changes": "the molecule HY", "here": "N₂H₄"}], "method": {"slab": "The slab was cut from the bulk crystal, with two sheets of tetrahedra. Its lowest layers are held at the bulk's places, and their cut bonds are capped with H. Its top was annealed with the learned potential PET-MAD-S 1.6, and r²SCAN+rVV10 then chose among several forms. The cell has r²SCAN+rVV10's own lattice constants. For this record DFT relaxed all but the 40 held atoms of the slab's 139 (ZrSi₃₂C₆H₃₃N₃O₆₄), in a periodic cell of 12.86 by 12.86 Å at 99° (1.63 nm²) that is 27.5 Å high. Any DFT that went into making the slab beforehand, as for its lattice constants, was done in our DFT code, another plane-wave PAW code.", "dft": "Plane-wave PAW DFT in VASP 6.6.1, with a cutoff of 500 eV, the Γ point alone, Gaussian smearing of 0.01 eV and a dipole correction. Each gas is one molecule in a box, at the same cutoff. The PAW datasets are VASP's C_GW_new, H_GW, N_GW_new, O_GW_new, Si and Zr_sv_GW, whose projectors are applied in real space on slabs. Structures were converged on r²SCAN+rVV10's own forces, to 0.03 eV/Å unless a doubt says otherwise, by our optimiser, in which a learned potential only chooses the next point. Each energy is then a single point from a fresh start, with its total moment held at a whole number. Where a closed shell on a slab had orbitals that polarise easily, or a narrow gap, a start with opposed moments was tried too, and a triplet if that won, if the gap was narrow or, in r²SCAN+rVV10, if one atom had filled and empty levels close together. A molecule with a small gap was tried at other total moments. Other methods began from r²SCAN+rVV10's moments, and on a slab kept an open shell's total. The lowest state is given, and that search can miss a lower one. The values in HSE06-D3(BJ), rev-vdW-DF2 and RPBE are such single points on r²SCAN+rVV10's structures, and not those methods' own minima or saddles. RPBE has no dispersion term, so can put a state that dispersion binds, as it does a large adsorbed molecule, far too high. Short launches in RPBE start each run, seed its spins, and print the charges of r²SCAN+rVV10's orbitals, which they then hold still. Their energies and forces, of which VASP can warn, aren't used.", "search": "Paths were searched with the potential PET-MAD (PET-MAD-S 1.6, learned from r²SCAN without spin), with D3(BJ) added. From 9 choices of reacting atoms it relaxed 204 poses with the bonds half made, tried to climb from 32 of them to saddles, and drove the bonds from 20 other starts, and found 27 paths, repeats included. The choices were of these sorts: at the grafted Zr, with the molecule's hydrogen going straight to the NMe₂; at the grafted Zr, with the molecule's proton passed on by an OH bonded to one Si; at the grafted Zr, with the molecule's proton passed on by an OH bonded to one Si and one Zr. A second learned potential made 178 further searches for saddles and relaxed 200 poses of the adsorbed gas. The path that is given began as the second potential's proposal. 8 of the lowest paths were then tried in DFT. The record gives one that runs downhill from the gas if there is one, and otherwise the lowest, preferring those without side reactions. Each saddle has a negative curvature in DFT, and was followed down on both sides. A lower path, or another reaction altogether, may exist. Any barrier between the gas and the path's start wasn't searched for in DFT.", "clusters": "A value “on a cluster” is the slab's in HSE06-D3(BJ), plus the named method's less HSE06-D3(BJ)'s on C3H21N5O2SiZr, which is cut from each structure around the reacting atoms, with H on its 7 cut bonds. A gas is its own cluster. Those runs are PySCF's, all-electron and scalar-relativistic (X2C), with density fitting and no counterpoise correction. The functionals are in x2c-TZVPPall with added diffuse functions, and the VV10 and rVV10 terms are evaluated on densities that were converged without them. Whatever the cluster leaves out, such as most of a molecule's binding by dispersion, stays the hybrid's. As a test of the cut, the change from r²SCAN+rVV10 to HSE06-D3(BJ) in the barrier differs by 0.00 eV between cluster and slab, or 0% of that value. In six other cases, ωB97M-V's values on a cluster lay a mean 0.07 eV (6%) from its values on the whole slab in our DFT code, mostly binding more, and 0.19 eV (25%) for one adsorption.", "zero_point_terms": "They are harmonic, from the vibrations of 13 atoms at and around the reacting bonds, with all the others held. Each is for r²SCAN+rVV10's own states, and needn't suit a method whose value is between others. None is given for a value whose free molecule isn't wholly among those atoms. DFT's are from central differences of 0.03 Å, which soften the turning of an X–H, so that a free H₂'s or HF's reads up to about 200i cm⁻¹. "}, "known_errors": ["This sort of step missed our check against measurements. Against 4 measured apparent activation energies, of silanes with silica's OH and of water with Al–CH₃, with zero-point terms added, r²SCAN+rVV10 was off by 0.27 eV on average (31% of their mean size), and too low in 2. On the same structures the error was 0.26 eV (30%) in HSE06-D3(BJ), 0.28 eV (33%) in rev-vdW-DF2, 0.48 eV (56%) in RPBE. Of 5 differences over 0.3 eV between those cases, r²SCAN+rVV10 had the right sign in 3, and was off by 0.45 eV (55%) on average. One reference was measured in supercritical CO₂, and one is our slope through two measured rates. No barrier of a metal precursor, or on a nitride, was checked. As a rough test of energies, one molecule's ligand exchanges in r²SCAN+rVV10 released this share of a whole cycle's measured heat, which includes the film's condensation: 72% for Al₂O₃. These checks, and any counts of repeated searches, are from calculations in our DFT code, another code. On our DFT code's structures for 81 cases, VASP's barriers and energies differed from that code's by a mean 0.016 eV in r²SCAN+rVV10 (1.4% of their mean size), by 0.009 eV or less in HSE06-D3(BJ) and RPBE (under 1%), and by 0.031 eV in rev-vdW-DF2 (3%). In the 38 quickest of 64 cases that were repeated whole, r²SCAN+rVV10's values differed by a median 0.013 eV (1%). But three of those searches ended with another path or site, and had values up to fourfold, or 1.5 eV, apart.", "In 97 random steps of this kind, searched with one potential, a second search with twice the tries found a path more than 0.1 eV lower, or one with no barrier, in 16, where barriers averaged 0.9 eV. Three slower ones hadn't ended, and neither search can find a mechanism that wasn't among its routes.", "In our DFT code, a finer k-mesh moved barriers and reaction energies by under 0.01 eV on average (under 1%), and by 0.17 eV at most.", "Energies are electronic ones, extrapolated to no smearing, with no zero-point, thermal or entropy terms and no spin–orbit coupling. They hold for this slab and coverage, and the slab's size wasn't varied for this case."], "doubts": ["Some of these results are doubtful; see the notes after them."], "reacting_bonds": {"site_and_mechanism": "at the grafted Zr, with the molecule's hydrogen going straight to the NMe₂", "bonds_to_form": ["H142–N132", "Zr112–N140"], "bonds_to_break": ["N140–H142"], "bonds_free_to_break_or_stay": ["Zr112–N132"]}, "outcome": "One saddle was found on the path.", "values": [{"quantity": "barrier", "definition": "The energy of the saddle less that of the adsorbed complex. The path itself starts 0.16 eV above the latter, and no barrier between those two was calculated.", "eV": {"r²SCAN+rVV10": 0.69, "HSE06-D3(BJ)": 0.73, "rev-vdW-DF2": 0.67, "RPBE": 0.67, "ωB97M-V on a cluster": 0.9}, "agreement": "The slab's 3 methods with dispersion span 0.06 eV, or 9% of r²SCAN+rVV10's value.", "zero_point_term_to_add_eV": {"r²SCAN+rVV10": -0.17}}, {"quantity": "saddle's energy from the gas", "definition": "The energy of the saddle less that of the reactants apart. It's negative where the saddle lies below the gas's level.", "eV": {"r²SCAN+rVV10": -0.29, "HSE06-D3(BJ)": -0.1, "rev-vdW-DF2": -0.19, "RPBE": 0.67, "ωB97M-V on a cluster": -0.01}, "agreement": "The slab's 3 methods with dispersion agree on the sign, and span 0.19 eV, or 66% of r²SCAN+rVV10's value. RPBE, without dispersion, has the opposite sign to r²SCAN+rVV10."}, {"quantity": "reverse barrier, with further reactions", "definition": "The energy of the saddle less that of the path's end. It isn't that of the equation as written, since other bonds have changed too (in the path's end, H108–N141 formed).", "eV": {"r²SCAN+rVV10": 0.72, "HSE06-D3(BJ)": 0.85, "rev-vdW-DF2": 0.77, "RPBE": 1.09, "ωB97M-V on a cluster": 0.91}, "agreement": "The slab's 3 methods with dispersion span 0.13 eV, or 18% of r²SCAN+rVV10's value.", "zero_point_term_to_add_eV": {"r²SCAN+rVV10": -0.18}}, {"quantity": "adsorption energy", "definition": "The energy of the adsorbed complex less that of the reactants apart. It's negative where the gas binds, before it reacts. Only places near the reacting sites were searched.", "eV": {"r²SCAN+rVV10": -0.98, "HSE06-D3(BJ)": -0.83, "rev-vdW-DF2": -0.86, "RPBE": 0.01, "ωB97M-V on a cluster": -0.91}, "agreement": "The slab's 3 methods with dispersion agree on the sign, and span 0.15 eV, or 15% of r²SCAN+rVV10's value."}, {"quantity": "reaction energy, with further reactions", "definition": "The energy of the products apart less that of the reactants apart. It's negative where the step releases energy. The surface after was relaxed from this path's end, and may not be in its lowest form. It isn't that of the equation as written, since other bonds have changed too (in the surface after the step, H108–N141 formed).", "eV": {"r²SCAN+rVV10": -0.4, "HSE06-D3(BJ)": -0.34, "rev-vdW-DF2": -0.38, "RPBE": -0.46, "ωB97M-V on a cluster": -0.36}, "agreement": "The slab's 3 methods with dispersion agree on the sign, and span 0.06 eV, or 15% of r²SCAN+rVV10's value. RPBE, without dispersion, has the same sign as r²SCAN+rVV10."}, {"quantity": "reaction energy to the lowest product found", "definition": "The same equation's energy, to the lowest product of a separate search over sites and conformers, which a learned potential proposed and DFT relaxed. No path to that product was calculated. This case's series take this value. Its route or site, before it relaxed: at the grafted Zr, with the molecule's hydrogen going straight to the NMe₂. In it Zr112 is bonded to O98, N123, N140, N132, N141 and O104; N140 is bonded to H143, N141 and Zr112.", "eV": {"r²SCAN+rVV10": -0.45, "HSE06-D3(BJ)": -0.42, "rev-vdW-DF2": -0.42, "RPBE": -0.44}, "agreement": "The slab's 3 methods with dispersion agree on the sign, and span 0.03 eV, or 7% of r²SCAN+rVV10's value. RPBE, without dispersion, has the same sign as r²SCAN+rVV10."}, {"quantity": "reaction energy before anything leaves, with further reactions", "definition": "The energy of the path's end less that of the reactants apart. It isn't that of the equation as written, since other bonds have changed too (in the path's end, H108–N141 formed).", "eV": {"r²SCAN+rVV10": -1.0, "HSE06-D3(BJ)": -0.94, "rev-vdW-DF2": -0.96, "RPBE": -0.42, "ωB97M-V on a cluster": -0.92}, "agreement": "The slab's 3 methods with dispersion agree on the sign, and span 0.06 eV, or 6% of r²SCAN+rVV10's value. RPBE, without dispersion, has the same sign as r²SCAN+rVV10."}, {"quantity": "desorption energy of what leaves, with further reactions", "definition": "The energy of the products apart less that of the path's end. It includes the surface's relaxation afterwards, and no barrier to it was searched for. It isn't that of the equation as written, since other bonds have changed too (in the surface after the step, H108–N141 formed; in the path's end, H108–N141 formed).", "eV": {"r²SCAN+rVV10": 0.6, "HSE06-D3(BJ)": 0.61, "rev-vdW-DF2": 0.58, "RPBE": -0.03, "ωB97M-V on a cluster": 0.56}, "agreement": "The slab's 3 methods with dispersion agree on the sign, and span 0.03 eV, or 5% of r²SCAN+rVV10's value."}], "rate_constants": {"about": "log₁₀ of rates in s⁻¹ over one saddle at one site, by harmonic transition-state theory. Each takes its method's energies, and r²SCAN+rVV10's quantum vibrations of the atoms that the zero-point terms cover, with those under 50 cm⁻¹ raised to that. The spread is that of the methods with dispersion. It isn't the whole error, since tunnelling, other paths, anharmonic motion and the other atoms' entropy are left out. None is given where a barrier is too low for the theory, or from a molecule that the method binds by under 3kT. They haven't been checked against measurements, and aren't rates of growth or etching.", "tables": [{"of": "From the adsorbed complex over the saddle. The molecule can desorb instead, so this doesn't rank gases by how readily they react.", "rates": [{"celsius": 100, "log10_per_second": {"r²SCAN+rVV10": 5.5, "HSE06-D3(BJ)": 5.0, "rev-vdW-DF2": 5.9, "RPBE": null, "ωB97M-V on a cluster": 2.7}, "spread_in_decades": 3.2}, {"celsius": 200, "log10_per_second": {"r²SCAN+rVV10": 7.0, "HSE06-D3(BJ)": 6.6, "rev-vdW-DF2": 7.3, "RPBE": null, "ωB97M-V on a cluster": 4.8}, "spread_in_decades": 2.5}, {"celsius": 300, "log10_per_second": {"r²SCAN+rVV10": 8.0, "HSE06-D3(BJ)": 7.6, "rev-vdW-DF2": 8.2, "RPBE": null, "ωB97M-V on a cluster": 6.1}, "spread_in_decades": 2.1}, {"celsius": 400, "log10_per_second": {"r²SCAN+rVV10": 8.6, "HSE06-D3(BJ)": 8.4, "rev-vdW-DF2": 8.8, "RPBE": null, "ωB97M-V on a cluster": 7.1}, "spread_in_decades": 1.7}]}]}, "notes": ["HSE06-D3(BJ)'s exact exchange is on VASP's coarser grid (PRECFOCK = Fast). "], "states": {"about": "All of these are r²SCAN+rVV10's, unless a key names another method. An atom's number is its place in the cell, and a bonded neighbour is any atom within about 1.3 times the sum of the covalent radii, which at a saddle can be a mere contact. Energies count from the surface before the step, with any arriving gas far away. An imaginary wavenumber is from DFT's curvature along a direction that the optimiser's model gave, so its size is roughly a lower limit. Stiff vibrations are the harmonic ones above 1300 cm⁻¹, of the atoms around the reacting bonds alone. A slab's gap and edges are those of the whole thin slab at its k-points, surface states and underside included, so they aren't the material's own. Where a molecule has no bound empty level, its LUMO is a state of its box. The dipole is the whole cell's, and is positive where its positive end is on top. Bader's charges are from VASP's smooth valence density, in basins that critic2 found, and in tests lay up to 0.23 e from those of our DFT code (about 6% of Si's, and 10% of H's). ", "in_order": [{"state": "the surface before the step", "is": "a minimum", "lengths_Å": {"Zr112–N132": 2.15}, "stiff_vibrations_per_cm": [3722], "bonded_neighbours_Å": {"Zr112": "O98 2.00, O104 2.57, N123 2.04, N114 2.05, N132 2.15", "N132": "C133 1.46, C131 1.47, Zr112 2.15"}, "bader_charges_e": {"Zr112": 2.45, "N132": -1.3}, "gap_eV": {"r²SCAN+rVV10": 3.79, "HSE06-D3(BJ)": 4.57}, "band_edges_from_the_vacuum_eV": {"r²SCAN+rVV10": {"highest_filled": -4.99, "lowest_empty": -1.19}, "HSE06-D3(BJ)": {"highest_filled": -5.62, "lowest_empty": -1.05}}, "dipole_e_Å": 0.33}, {"state": "the arriving gas", "is": "a molecule of N₂H₄", "lengths_Å": {"N140–H142": 1.02}, "stiff_vibrations_per_cm": [1319, 1669, 3424, 3526], "bonded_neighbours_Å": {"N140": "H143 1.01, H142 1.02, N141 1.43", "H142": "N140 1.02"}, "bader_charges_e": {"N140": -0.81, "H142": 0.4}, "homo_lumo_gap_eV": {"r²SCAN+rVV10": 5.76, "HSE06-D3(BJ)": 6.31}}, {"state": "the adsorbed complex", "is": "a minimum off the path, the lowest that was found with the gas whole, which may lie at another site", "energy_eV": -0.98, "lengths_Å": {"N140–H142": 1.02, "N140–Zr112": 2.45, "H143–Zr112": 2.87}, "stiff_vibrations_per_cm": [1326, 1641, 3415, 3506, 3788], "bonded_neighbours_Å": {"Zr112": "N123 2.05, N114 2.10, N132 2.20, N140 2.45, O98 2.08, O104 2.53", "N140": "H142 1.02, H143 1.02, N141 1.45, Zr112 2.45", "H142": "N140 1.02", "H143": "N140 1.02"}, "bader_charges_e": {"Zr112": 2.49, "N140": -0.9, "H142": 0.44, "H143": 0.46, "sum over the atoms from the gas": 0.05}, "gap_eV": {"r²SCAN+rVV10": 3.56, "HSE06-D3(BJ)": 4.35}, "dipole_e_Å": 0.12}, {"state": "the path's start", "is": "a minimum", "energy_eV": -0.82, "lengths_Å": {"H142–N132": 2.56, "Zr112–N140": 2.53, "N140–H142": 1.02, "Zr112–N132": 2.24}}, {"state": "the saddle", "is": "a saddle", "energy_eV": -0.29, "lengths_Å": {"H142–N132": 1.31, "Zr112–N140": 2.42, "N140–H142": 1.28, "Zr112–N132": 2.46}, "angles_deg": {"N140–H142–N132": 163, "Zr112–N132–H142": 66, "H142–N140–Zr112": 68, "N132–Zr112–N140": 63}, "imaginary_wavenumber_per_cm": 1013, "stiff_vibrations_per_cm": [1347, 1393, 1663, 1686, 2144, 3456], "bonded_neighbours_Å": {"Zr112": "O98 2.02, O104 2.41, N114 2.04, N123 2.06, N140 2.42, N132 2.46, H142 2.27", "N132": "H142 1.31, C131 1.47, C133 1.47, Zr112 2.46", "N140": "H143 1.02, H142 1.28, N141 1.43, Zr112 2.42", "H142": "N140 1.28, N132 1.31, Zr112 2.27"}, "bader_charges_e": {"Zr112": 2.49, "N132": -1.26, "N140": -0.93, "H142": 0.47}, "gap_eV": {"r²SCAN+rVV10": 3.67, "HSE06-D3(BJ)": 4.23}, "dipole_e_Å": 0.72}, {"state": "the path's end", "is": "a minimum", "energy_eV": -1.0, "lengths_Å": {"H142–N132": 1.02, "Zr112–N140": 2.23, "N140–H142": 2.41, "Zr112–N132": 3.89}, "stiff_vibrations_per_cm": [1456, 1465, 1490, 2442, 3383, 3500], "bonded_neighbours_Å": {"Zr112": "O98 2.03, O104 2.20, N114 2.03, N123 2.08, N140 2.23", "N132": "H142 1.02, C133 1.46, C131 1.46", "N140": "H143 1.01, N141 1.44, Zr112 2.23", "H142": "N132 1.02"}, "bader_charges_e": {"Zr112": 2.52, "N132": -1.18, "N140": -0.91, "H142": 0.45}, "gap_eV": {"r²SCAN+rVV10": 3.29, "HSE06-D3(BJ)": 3.75}, "dipole_e_Å": 0.97, "other_bonds_since_the_reactants": "H108–N141 formed, and O104–H108 parted"}, {"state": "the surface after the step", "is": "a minimum", "lengths_Å": {"Zr112–N140": 2.26}, "stiff_vibrations_per_cm": [1430, 1469, 3025, 3503], "bonded_neighbours_Å": {"Zr112": "O98 2.01, O104 2.17, N114 2.04, N123 2.08, N140 2.26", "N140": "H143 1.02, N141 1.46, Zr112 2.26"}, "bader_charges_e": {"Zr112": 2.5, "N140": -0.91}, "gap_eV": {"r²SCAN+rVV10": 3.34, "HSE06-D3(BJ)": 3.91}, "band_edges_from_the_vacuum_eV": {"r²SCAN+rVV10": {"highest_filled": -4.57, "lowest_empty": -1.24}, "HSE06-D3(BJ)": {"highest_filled": -5.19, "lowest_empty": -1.28}}, "dipole_e_Å": 0.43, "other_bonds_since_the_reactants": "H108–N141 formed, and O104–H108 parted"}, {"state": "the leaving gas", "is": "a molecule of C₂H₇N", "lengths_Å": {"H142–N132": 1.01}, "stiff_vibrations_per_cm": [1473, 3488], "bonded_neighbours_Å": {"N132": "H142 1.01, C131 1.45, C133 1.45", "H142": "N132 1.01"}, "bader_charges_e": {"N132": -1.14, "H142": 0.39}, "homo_lumo_gap_eV": {"r²SCAN+rVV10": 5.13, "HSE06-D3(BJ)": 5.61}}]}, "structures": {"about": "Positions in Å of the reacting groups and the atoms that hold them, with the vacuum along +z. The slab is periodic in its plane, so two bonded atoms may be printed a cell apart. The minima and saddles are r²SCAN+rVV10's.", "the path's start": "O98 1.64 11.33 13.76; O104 4.61 11.73 14.19; H108 5.33 11.45 14.83; Zr112 2.53 11.50 15.56; C113 2.32 8.62 15.63; N114 3.05 9.64 16.38; N123 0.73 11.46 16.57; C131 2.20 14.22 17.15; N132 2.62 13.72 15.84; C133 3.71 14.57 15.38; H134 1.37 13.64 17.54; H135 3.03 14.19 17.89; H136 1.89 15.28 17.08; H137 4.01 14.33 14.36; H138 3.41 15.63 15.38; H139 4.62 14.52 16.02; N140 4.61 11.89 16.94; N141 5.69 11.08 16.44; H142 4.85 12.86 16.75; H143 4.49 11.79 17.94; H144 5.34 10.12 16.43; H145 6.52 11.14 17.02", "the saddle": "O98 1.62 11.29 13.80; O104 4.65 11.76 14.25; H108 5.36 11.80 15.03; Zr112 2.65 11.40 15.54; C113 2.22 8.52 15.57; N114 3.15 9.51 16.12; N123 0.99 11.48 16.75; C131 2.33 14.44 17.11; N132 2.98 13.80 15.95; C133 3.92 14.78 15.36; H134 1.74 13.70 17.65; H135 3.08 14.86 17.80; H136 1.67 15.26 16.80; H137 4.31 14.43 14.41; H138 3.42 15.74 15.18; H139 4.76 14.98 16.03; N140 4.48 12.01 16.99; N141 5.80 11.81 16.47; H142 3.86 13.03 16.55; H143 4.46 11.90 18.01; H144 6.16 10.89 16.71; H145 6.45 12.52 16.79", "the path's end": "O98 1.68 11.16 13.90; O104 4.69 11.68 14.18; H108 5.65 12.14 15.25; Zr112 2.98 11.16 15.46; C113 2.34 8.25 15.72; N114 3.29 9.27 16.13; N123 1.54 11.83 16.81; C131 2.38 15.99 17.01; N132 2.85 15.01 16.04; C133 4.16 15.37 15.50; H134 1.42 15.66 17.42; H135 3.08 16.14 17.84; H136 2.23 16.95 16.50; H137 4.47 14.63 14.75; H138 4.10 16.33 15.00; H139 4.93 15.45 16.28; N140 4.44 12.23 16.76; N141 5.78 12.44 16.29; H142 2.92 14.09 16.48; H143 4.39 12.51 17.73; H144 6.48 11.85 16.74; H145 6.08 13.42 16.32"}, "notes_on_the_results": {"doubts": ["The prepared surface is metastable. In r²SCAN+rVV10 the step before also gave a product 0.74 eV lower, in which a further proton or ligand had moved.", "By the path's end, H108–N141 formed, and O104–H108 parted too. The equation doesn't show that, and the energies include it.", "One of the potential's lowest adsorbed complexes reacted as DFT relaxed it, by this step or another, so there may be a way with no barrier, or a deeper well before the saddle."]}, "run_times": ["search for the lowest product with the learned potential PET-MAD and D3(BJ), 2 runs (145 to 149 atoms): 748 to 1,055 s each on 16 vCPUs (AMD EPYC).", "first guesses at the step's saddles with the learned potential PET-MAD and D3(BJ), 2 runs (145 to 149 atoms): 754 to 908 s each on 16 vCPUs (AMD EPYC).", "relaxations with a learned potential, and not DFT, 3 runs (135 to 145 atoms): 25 to 80 s each on one shared H100.", "checks of the proposed structures with the learned potential PET-MAD and D3(BJ), 3 runs (145 to 149 atoms): 97 to 1,021 s each on 8 vCPUs (AMD EPYC, Intel Xeon).", "search for the step's paths with the learned potential PET-MAD and D3(BJ) (145 atoms): 6,183 s on 16 vCPUs (AMD EPYC).", "searches for saddles and their ends with a learned potential, and not DFT, 3 runs (145 atoms): 26 to 536 s each on one shared H100.", "single points of a molecule or a capped cluster in HSE06-D3(BJ), ωB97M-V, r²SCAN+rVV10, in a triple-zeta basis, in PySCF, 4 runs (27 to 33 atoms): 197 to 361 s each on 16 vCPUs (Intel Xeon).", "single points of a molecule or a capped cluster in HSE06-D3(BJ), ωB97M-V, r²SCAN+rVV10, in a triple-zeta basis, in PySCF, 3 runs (6 to 23 atoms): 22 to 259 s each on 8 vCPUs (AMD EPYC, Intel Xeon)."]}